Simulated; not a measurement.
{"reaction": "SI → S + I", "what": "Loss of I from sulfur monoiodide as a radical, in the gas", "about": "Each species is calculated as one uncharged molecule in vacuum, in its lowest form found, whatever its form in a real solid, liquid or vapour. Molecules are chosen to fill series, and some have never been made.", "series": ["Loss of I from MI as a radical, in the gas", "Loss of X from SX as a radical, in the gas"], "method": {"program": "The DFT code, in Gaussian basis sets, with all electrons and scalar relativity (X2C).", "structures": "Shapes, conformers and spins were searched with the learned potential OrbMol-v2. The lowest few of each spin were then relaxed in PBE0-D3(BJ), which also gave the harmonic vibrations. That used x2c-TZVPPall on C and H, and the energies' basis on other atoms.", "energies": "Single points on those structures, each with a search for lower electronic states, in x2c-TZVPPall (quadruple zeta from K on) with added diffuse functions, and with no counterpoise correction. Open shells are unrestricted, and so is a singlet where that lowers it. Each species has the spin that is lowest in ωB97M-V, which is the main method. ωB97M(2) is a double hybrid.", "CCSD(T)": "On restricted Hartree–Fock orbitals, in x2c-TZVPPall, plus MP2's change on going to x2c-QZVPPall with added diffuse functions. Hf to Hg instead have cc-pwCVTZ-PP and cc-pwCVQZ-PP, with core potentials. The valence is correlated, with any shells just under it, and the rest is frozen. It isn't extrapolated to a complete basis.", "thermal_terms": "An ideal gas at 1 bar, of rigid rotors with PBE0-D3(BJ)'s unscaled harmonic vibrations. The entropy of modes under about 100 cm⁻¹ is damped by Grimme's formula. Only one conformer counts, so entropies and free energies of floppy molecules are rough. All the methods share these terms, and the spin–orbit shift.", "charges_and_bond_orders": "Intrinsic charges and spin populations come from the DFT code's own form of intrinsic atomic orbitals, and bond orders are Wiberg–Mayer indices in similar orbitals.", "spin_orbit_coupling": "Its shift is that of self-consistent two-component PBE0, in a triple-zeta basis with spin–orbit core potentials on heavy atoms. A light degenerate radical has its first-order lowering instead, and a free F, Cl or Br atom has its hydride's shift plus that lowering (an atom's from the DFT code's built-in PBE atom)."}, "check_against_measurements": "This reaction counts as unchecked, as the check had too few cases like it. On 36 measured main-group bond enthalpies (nearly all to H, halogens or alkyls, and none of them to Ga or In), ωB97M-V is off by a mean of 10 kJ/mol (3.1%), and passes the marks that were set beforehand.", "check_of_the_search": "Of 139 random reactions that were searched again, with 2.5 times the effort and other random starts, 0 of 263 species and 2 of 32 saddles came out over 4 kJ/mol lower. The largest fall in a barrier was 41 kJ/mol (13%). The reaction enthalpies moved by a mean of 0.1 kJ/mol (0.04%). That leaves out 1 whose repeat hadn't ended.", "doubts": ["SI has a degenerate ground state, whose spin–orbit lowering (about 9 kJ/mol to first order) is treated only roughly, and may be missed in part or wholly. Every method shares that error."], "products_less_reactants": {"enthalpy_at_298_K_kJ_per_mol": {"ωB97M-V": 210.6, "PBE0-D3(BJ)": 228.6, "r²SCAN-D4": 231.4, "ωB97M(2)": 210.4, "CCSD(T)": 204.6}, "agreement": "The 5 values agree on its sign. They span 27 kJ/mol, or 13% of ωB97M-V's.", "its_parts_kJ_per_mol": {"ωB97M-V electronic energy": 229.9, "spin–orbit shift": -20.2, "PBE0-D3(BJ) zero-point energy": -2.5, "heating to 298 K": 3.4}, "PBE0-D3(BJ)_entropy_at_298_K_J_per_mol_K": 97, "ωB97M-V_Gibbs_energy_at_1_bar_kJ_per_mol": {"298 K": 182, "500 K": 162, "700 K": 141}, "D3(BJ)_dispersion's_part_of_PBE0's_value_kJ_per_mol": 3.9}, "the_broken_bond_in_PBE0-D3(BJ)": {"ligand": "I", "distances_Å": {"S–I": 2.298}, "bond_order": 1.34, "relaxed_force_constant_N_per_m": 263, "ligand's_intrinsic_charge_e": 0.2, "ligand's_Bader_charge_e": 0.2, "electronic_energy_to_part_the_unrelaxed_fragments_kJ_per_mol": 247, "their_relaxation_afterwards_kJ_per_mol": {"the rest": 0, "the ligand": 0}}, "ceilings_on_the_rate": {"method": "A rough ceiling, as no path was searched: the equilibrium constant, times the rate at which the two products would rejoin if every collision of hard spheres 5 Å across did so, and at most kT/h. A barrier to rejoining, a change of spin or the need to line up makes the real rate lower, perhaps by powers of ten. It's the forward rate alone, in the high-pressure limit, so a small molecule at a reactor's pressure can be far slower, and a surface far faster. The rates aren't checked against measurements, and an error of 10 kJ/mol changes one 8-fold at 300 °C. The methods share their entropies, whose error can be tenfold too, and isn't in the spread.", "200 °C": {"log10_of_the_rate_per_s": {"ωB97M-V": -8.3, "PBE0-D3(BJ)": -10.3, "r²SCAN-D4": -10.6, "ωB97M(2)": -8.3, "CCSD(T)": -7.6}, "spread_across_methods_in_powers_of_ten": 3.0, "in_ωB97M-V": {"set_by": "the products' parting", "ΔH_kJ_per_mol": 212, "log10_of_the_prefactor_of_exp(−ΔH/RT)_per_s": 15.1}}, "300 °C": {"log10_of_the_rate_per_s": {"ωB97M-V": -4.2, "PBE0-D3(BJ)": -5.9, "r²SCAN-D4": -6.1, "ωB97M(2)": -4.2, "CCSD(T)": -3.7}, "spread_across_methods_in_powers_of_ten": 2.4, "in_ωB97M-V": {"set_by": "the products' parting", "ΔH_kJ_per_mol": 212, "log10_of_the_prefactor_of_exp(−ΔH/RT)_per_s": 15.1}}, "400 °C": {"log10_of_the_rate_per_s": {"ωB97M-V": -1.4, "PBE0-D3(BJ)": -2.8, "r²SCAN-D4": -3.0, "ωB97M(2)": -1.4, "CCSD(T)": -0.9}, "spread_across_methods_in_powers_of_ten": 2.1, "in_ωB97M-V": {"set_by": "the products' parting", "ΔH_kJ_per_mol": 213, "log10_of_the_prefactor_of_exp(−ΔH/RT)_per_s": 15.1}}}, "species": [{"species": "SI", "name": "sulfur monoiodide", "formula": "IS", "spin": "doublet", "⟨S²⟩_in_ωB97M-V": 0.755, "starts_relaxed": {"by the learned potential": 8, "by DFT, until clearly higher": 1}, "in_PBE0-D3(BJ)": {"bonds_to_the_centre": [{"ligand": "I", "count": 1, "distances_Å": {"S–I": 2.298}, "bond_order": 1.34, "relaxed_force_constant_N_per_m": 263, "ligand's_intrinsic_charge_e": 0.2}], "centre's_charge_e": {"intrinsic": -0.2, "Bader": -0.2}, "centre's_intrinsic_spin_population": 0.8, "dipole_moment_D": 1.06, "highest_filled_level_eV": -6.71, "orbital_gap_eV": 2.27, "zero_point_energy_kJ_per_mol": 2.5, "entropy_at_298_K_J_per_mol_K": 252, "strongest_harmonic_infrared_bands_[cm⁻¹,km/mol]": [[418, 4]], "atoms_Å": "S 0.000 0.000 0.000; I -0.695 -0.472 2.138"}}, {"species": "S", "name": "sulfur atom", "formula": "S", "spin": "triplet", "⟨S²⟩_in_ωB97M-V": 2.003, "spins_tried": ["singlet", "triplet"], "electronic_energies_of_other_low_spins_over_this_one_kJ_per_mol": {"broken-symmetry singlet (a mixture of spins, with ⟨S²⟩ = 1.01 in ωB97M-V)": {"ωB97M-V": 44.8, "PBE0-D3(BJ)": 38.7, "r²SCAN-D4": 33.2, "ωB97M(2)": 51.6}}, "in_PBE0-D3(BJ)": {"centre's_intrinsic_spin_population": 2.0, "dipole_moment_D": 0.0, "highest_filled_level_eV": -7.4, "orbital_gap_eV": 3.05, "zero_point_energy_kJ_per_mol": 0.0, "entropy_at_298_K_J_per_mol_K": 168, "atoms_Å": "S 0.000 0.000 0.000"}}, {"species": "I", "name": "iodine atom", "formula": "I", "smiles": "[I]", "spin": "doublet", "⟨S²⟩_in_ωB97M-V": 0.753}], "run_times": ["search over shapes, conformers and spins, with the learned potential OrbMol-v2 (2 atoms): 7 s on 4 vCPUs (Intel Xeon).", "PBE0-D3(BJ) relaxations and vibrations, in the DFT code, 3 runs (1 to 2 atoms): 6 to 41 s each on 4 vCPUs (AMD EPYC).", "single points in four functionals, with PBE0's charges and bond orders, in the DFT code, 4 runs (1 to 2 atoms): 7 to 25 s each on 4 vCPUs (AMD EPYC).", "PBE0 single points without and with spin–orbit coupling, in the DFT code, 3 runs (1 to 2 atoms): 4 to 13 s each on 4 vCPUs (AMD EPYC).", "CCSD(T) in a triple-zeta basis, and MP2 in a quadruple-zeta one, in the DFT code, 3 runs (1 to 2 atoms): 5 to 15 s each on 4 vCPUs (AMD EPYC).", "PBE0-D3(BJ) single points of the two unrelaxed fragments, in the DFT code (1 atoms): 4 s on 4 vCPUs (AMD EPYC)."]}